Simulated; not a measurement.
{"formula": "Ag3Sn2Ge3P6", "space_group": "I-43m", "property": "doping limits", "method": {"name": "r²SCAN supercells of the charged native defects, at one k-point, corrected for their size, and set against HSE06's band edges", "program": "VASP 6.6.1, with our DFT code for the band edges and the permittivity, and pydefect 0.10.1 for the correction", "known_error": "Where two crystals' limits differed by 0.75 eV or more, the one with the lower value had reached the higher measured carrier density in 26 of 26 p-type pairs, mostly against three oxides, and 36 of 47 n-type ones, and in wide gaps the limits can be too hopeful by 0.7 eV or more."}, "notes": ["A limit is the Fermi level at which the first of these native defects costs nothing, and says nothing of whether a dopant dissolves or is shallow."], "caution": "The crystal's structure or ground state is in some doubt; see the notes after the results.", "values": {"host_band_gap_eV": 0.5, "p_type_limit_above_valence_band_eV": -0.62, "n_type_limit_below_conduction_band_eV": 0.17, "growth_for_these_limits": "the best for each doping"}, "structure": {"cell": {"a": 10.541}, "sites": [["Ag", "12e", 0.1941, 0, 0], ["Sn", "8c", 0.2064, 0.2064, 0.2064], ["Ge", "12d", 0.25, 0.5, 0], ["P", "24g", 0.1253, 0.1253, 0.6341]], "relaxed_in": "r²SCAN", "starting_structure": "a measured one from the Crystallography Open Database"}, "ground_state": {"method": "r²SCAN", "program": "our DFT code", "energy_above_hull_meV_per_atom": 0, "magnetic_order": "none"}, "notes_on_the_results": {"notes": ["The limits are from vacancies of Ag, Sn, Ge and P; interstitial Ag, Sn, Ge and P; the antisites Ag on Sn, Ag on Ge, Ag on P, Sn on Ag, Sn on Ge, Sn on P, Ge on Ag, Ge on Sn, Ge on P, P on Ag, P on Sn and P on Ge. Net charges are in brackets, with any spin. The elements' usual charges are no guide here, so each is taken with its electrons paired at growing charges of both signs, up to one that is too great for it, and beyond 4 only as far as its ions' full charges lead. Unpaired electrons are tried where one of those states has a level for them. A listed state needn't be the defect's stable one anywhere in the gap, and at a high charge may include carriers that the host traps beside it. A defect that rebuilds its bonds in a way that wasn't calculated may cost less, which would make a limit too hopeful. The supercell has 56 atoms, and its images lie 10.5 Å apart. There, at one mean-value k-point, away from Γ, VASP relaxed 203 defect structures with PBEsol, and then, with r²SCAN, each defect's best at each charge that it held. A relaxation stops, often at its first step in the second functional, once it is predicted to gain under 4 meV more in the first or 8 meV in the second, and that gain is counted. One that runs out of steps may have up to 50 meV left. The size correction (after Kumagai and Oba) uses a static permittivity of 19.5, from our DFT code's perturbation theory with r²SCAN. That functional gives this crystal a direct gap of only 0.35 eV, so the permittivity is a rough one, from a coarse k-mesh that avoids the points of high symmetry.", "Aligned by the mean electrostatic potential, HSE06's valence-band top lies 0.08 eV below r²SCAN's, and its conduction-band bottom 0.09 eV above r²SCAN's, whose gap is 0.33 eV with the supercell's settings. These values leave out spin–orbit coupling, which hardly changes the ground state's gap. The chemical potentials are bounded by the crystal's competing phases, calculated in our DFT code with r²SCAN at 0 K. Any lower form of its own formula is ignored.", "p-type limit: −0.62 eV, counted from the valence-band top into the gap, and so inside the band. Only with the Fermi level there would P on Sn (+) cost nothing. This is in the growth that favours p-type doping most, with chemical potentials, counted from the elements at 0 K, of 0.00 eV for Ag, 0.00 eV for Sn, 0.00 eV for Ge and −0.17 eV for P, in equilibrium with elemental Ag, elemental Ge and elemental Sn.", "In that growth, with the Fermi level at the valence-band top, the formation energies, in the order in which the donors would pin it, are 0.62 eV for P on Sn (+), 1.03 eV for P on Ge (+), 1.37 eV for Ge on Ag (+), 1.40 eV for Sn on Ag (+), 2.98 eV for interstitial Ge (2+), 3.40 eV for interstitial Sn (2+), 2.17 eV for interstitial Ag (+), 2.25 eV for interstitial P (+), 2.87 eV for interstitial Ge (+, spin 1/2) and 3.25 eV for interstitial Sn (+, spin 1/2). Where a defect costs more at a greater charge, by these energies it never takes that charge with the Fermi level in the gap. P on Sn (+) has 3 P at 2.28 Å, where Sn had 3 P at 2.62 Å and 3 Ag at 3.08 Å (of which 3 Ag are now 3.58 Å away), and lies 0.4 Å off the site.", "n-type limit: 0.17 eV, counted from the conduction-band bottom into the gap. With the Fermi level there, the Ag vacancy (−) and Ge on P (−) cost nothing. This gap is too narrow, beside the method's error, to tell whether n-type doping is hindered. This is in the growth that favours n-type doping most, with chemical potentials, counted from the elements at 0 K, of −0.20 eV for Ag, −0.07 eV for Sn, 0.00 eV for Ge and −0.04 eV for P, in equilibrium with solid Ag₃SnP₇ from the Materials Project and solid SnP from our own calculations. The limit depends on how stable solid SnP really is, for which only a predicted structure was used.", "In that growth, with the Fermi level at the conduction-band bottom, the formation energies, in the order in which the acceptors would pin it, are −0.17 eV for the Ag vacancy (−), −0.17 eV for Ge on P (−), −0.06 eV for Ag on Sn (−), 0.46 eV for Ag on Ge (3−), 0.37 eV for the Sn vacancy (2−), 0.63 eV for the P vacancy (3−), 0.24 eV for Sn on P (−), 1.35 eV for the Ge vacancy (4−), 1.65 eV for Ag on P (4−), 1.45 eV for P on Sn (3−), 1.11 eV for P on Ag (2−), 1.11 eV for Ag on P (2−), 0.61 eV for P on Sn (−), 1.86 eV for P on Ge (3−), 1.16 eV for P on Ge (−), 1.18 eV for Ge on Ag (−), 1.20 eV for interstitial P (−), 2.84 eV for interstitial Ge (2−), 3.49 eV for interstitial Sn (2−) and 3.41 eV for interstitial Sn (−, spin 1/2). Where a defect costs more at a greater charge, by these energies it never takes that charge with the Fermi level in the gap. Around the Ag vacancy (−), its 2 nearest P (at first 2.60 Å away) move about 0.1 Å inwards, its 4 nearest Ag (at first 2.89 Å away) move by under 0.05 Å on average, and its 2 nearest Sn (at first 3.08 Å away) move about 0.1 Å inwards.", "The Ag vacancy (+), the Sn vacancy (2+), the Sn vacancy (+), the Ge vacancy (2+), the Ge vacancy (+), the P vacancy (+), interstitial Ag (3+), interstitial Ag (2+), interstitial Sn (4+), interstitial Sn (3+), interstitial Ge (4+), interstitial Ge (3+), interstitial P (3+), interstitial P (2+), Ag on Sn (+), Ag on Ge (+), Ag on P (2+), Ag on P (+), Sn on Ag (3+), Sn on Ag (2+), Sn on Ge (2+), Sn on Ge (+), Sn on P (+), Ge on Ag (3+), Ge on Ag (2+), Ge on Sn (2+), Ge on Sn (+), Ge on P (+), P on Ag (2+), P on Ag (+), P on Sn (3+), P on Sn (2+), P on Ge (3+), P on Ge (2+), the Ge vacancy (2−), the P vacancy (−) and Ag on Ge (−) are left out, since each doesn't hold that charge here, and takes electrons from the valence band or from distant atoms. The Ag vacancy (3−), the Ag vacancy (2−), the Sn vacancy (4−), the Sn vacancy (3−), interstitial Ag (−), interstitial Sn (4−), interstitial Sn (3−), interstitial Ge (4−), interstitial Ge (3−), interstitial P (3−), interstitial P (2−), Ag on Sn (3−), Ag on Sn (2−), Sn on Ag (−), Sn on Ge (2−), Sn on Ge (−), Sn on P (3−), Sn on P (2−), Ge on Ag (3−), Ge on Ag (2−), Ge on Sn (2−), Ge on Sn (−), Ge on P (3−), Ge on P (2−), P on Ag (4−), P on Ag (3−), P on Sn (5−), P on Sn (4−), P on Ge (5−) and P on Ge (4−) are left out, since each doesn't hold that charge here, and gives electrons to the conduction band or to distant atoms. Whether a defect holds a charge was tested only in PBEsol or r²SCAN, so a state that is left out might be held with the Fermi level between r²SCAN's band edge and HSE06's. The p-type limit lies beyond r²SCAN's own band edge, so such a state could pin the Fermi level sooner. A hole or an electron in a wide orbital that is made of a band's own states is taken to move with that band's edge from r²SCAN to HSE06. The formation energies above include that change, which is 0.16 eV for interstitial Sn (2+), 0.08 eV for interstitial Sn (+, spin 1/2), 0.16 eV for interstitial Ge (2+), 0.08 eV for interstitial Ge (+, spin 1/2) and 0.37 eV for P on Sn (3−).", "The remaining notes are on the crystal's structure and ground state.", "The ground state's band edges weren't searched for again with spin–orbit coupling, so its gap with that may be too wide.", "In r²SCAN, a gap as narrow as this crystal's is often half the real one, or less."]}, "run_times": {"this_property": ["Our DFT code, r²SCAN single point (28 atoms, 3×3×3 k-mesh): 25 s on 4 vCPUs (AMD EPYC).", "Our DFT code, HSE06 single point with band energies (28 atoms, 3×3×3 k-mesh, bands at 4 k-points): 2.5 min on 32 vCPUs (AMD EPYC).", "Our DFT code, r²SCAN single point with band energies (28 atoms, 32 k-points, bands at 4 k-points): 43 s on 4 vCPUs (AMD EPYC).", "Our DFT code, r²SCAN DFPT permittivity and Born charges with their ground state (28 atoms, 3×3×3 k-mesh): 13 min on 16 vCPUs (AMD EPYC).", "Our DFT code, r²SCAN DFPT Γ-point phonons with their ground state (28 atoms, 3×3×3 k-mesh): 43 min on 16 vCPUs (AMD EPYC).", "pydefect, finite-size charge corrections, 233 runs: 2 to 4 s each on 4 vCPUs, summing to 9.0 min.", "Its runs, timed or not, include those on the perfect crystal, and any on an element, but not those behind its hull of competing phases."]}}